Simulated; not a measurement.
{"formula": "C4H7InO5", "space_group": "Cmcm", "property": "band gap under pressure", "method": {"name": "r²SCAN+rVV10, from cells of slightly less and more volume with the shape and atoms relaxed, at 0 K", "program": "dft", "known_error": "In our tests of r²SCAN on nine mostly stiff crystals without moments, the gap's dE/d ln V was on average 1.0 eV from the measured one and its dE/dP 7 meV per GPa, though a soft crystal's error per GPa can be many times that."}, "notes": ["Its molecules, chains or layers are only weakly bound to one another, so the modulus, and any slope per GPa, is rough.", "The remaining notes are on the crystal's structure and ground state.", "The gap in r²SCAN+rVV10 is typically 20 to 30% too narrow, by our tests."], "caution": "Some of these results are doubtful; see the notes after them.", "values": {"gap_slope_with_pressure_meV_per_GPa": 76.7, "gap_slope_with_log_volume_eV": -0.94, "least_direct_gap_slope_with_log_volume_eV": -0.93, "hydrostatic_bulk_modulus_GPa": 12.3}, "structure": {"cell": {"a": 14.525, "b": 6.527, "c": 7.29}, "sites": [["In", "4a", 0, 0, 0], ["H", "4c", 0, 0.3067, 0.25], ["H", "8g", 0.1811, 0.4272, 0.25], ["H", "16h", 0.2542, 0.4045, 0.6272], ["C", "8g", 0.1355, 0.7337, 0.25], ["C", "8g", 0.2122, 0.5799, 0.25], ["O", "4c", 0, 0.1596, 0.25], ["O", "16h", 0.1056, 0.2088, 0.5955]], "relaxed_in": "r²SCAN+rVV10", "starting_structure": "a measured one from the Crystallography Open Database"}, "ground_state": {"method": "r²SCAN+rVV10", "program": "dft", "energy_above_hull_meV_per_atom": 113, "band_gap_eV": 5.07, "magnetic_order": "none"}, "notes_on_the_results": {"notes": ["With 2% less and more volume (steps of 0.02 in ln V), and the shape and atoms relaxed, the pressure changes by +0.26 and −0.23 GPa, which is a bulk modulus of 12.3 GPa. Each 1% of volume changes a by −0.07%, b by 0.99% and c by 0.07%.", "The r²SCAN+rVV10 gap changes by +19 meV when squeezed and by −19 meV when stretched, so dE/d ln V is −0.94 eV and dE/dP is 76.7 meV per GPa.", "The least direct gap changes by +19 meV when squeezed and by −18 meV when stretched, so its dE/d ln V is −0.93 eV and its dE/dP is 75.1 meV per GPa.", "Its elastic constants didn't settle whether the structure is mechanically stable, and these results are for it with its symmetry kept.", "A slope of under 1 eV in the volume is within the method's error, so even its sign is unsure."]}, "run_times": {"this_property": ["r²SCAN+rVV10 relaxation in a fixed cell, 6 runs (34 atoms, 120 k-points): from 11 s (2 steps) to 27 s (7 steps) on 16 vCPUs (AMD EPYC), summing to 1.8 min.", "r²SCAN+rVV10 single point with band energies, 3 runs (34 atoms, 36 k-points, bands at 17 k-points): 6 to 9 s each on 16 vCPUs (AMD EPYC), summing to 22 s.", "Together these used 35 vCPU-minutes."]}}